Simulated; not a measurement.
{"formula": "TmNi4As2", "space_group": "P4_2/mnm", "property": "optical response and colour of a metal", "method": {"name": "r²SCAN", "program": "our DFT code", "known_error": "In our tests on 21 metals, its reflectance near 633 nm missed the measured one by 4 percentage points in the median, but by 19 to 28 in copper, TiN and AuAl₂, and in an earlier test by 38 in VN."}, "notes": ["The spectrum is that of independent particles, without local fields or spin–orbit coupling. The free electrons' damping isn't calculated, but taken as 0.1 eV. The transitions between bands are smeared by 0.1 eV, and their lifetimes, which would smooth peaks and dips, are left out.", "A reflectance is a flat surface's at normal incidence, and the colour is that of its mirror reflection in daylight. They and ε are means over polarisations. The film is free-standing and has that mean ε, and the sunlight is AM1.5G. The sphere is far smaller than the wavelength, and a value for a range is a mean over photon energy.", "The 4f electrons of Tm are held in the core, so every transition from or to them is missing.", "The lowest plasmon is taken as the first energy at which ε₁ rises through zero with an ε₂ under 2, or under 5 if that zero is sharp. The strongest peak of energy loss can lie far higher. Over 8 eV ε₁ often grazes zero, so the plasmon can be many eV wide, and another zero could have counted. Its energy hasn't been tested against measurement.", "The remaining notes are on the crystal's structure and ground state.", "Tm is calculated as trivalent, with its 4f electrons held in the core, so their moment and levels are left out. Its PAW file is pslibrary's, regenerated with an added f projector that was set by agreement with VASP."], "values": {"unscreened_plasma_energy_of_free_electrons_eV": 2.98, "least_unscreened_plasma_energy_over_polarisations_eV": 2.57, "polarisation_of_plasmon_and_onset": "along c", "lowest_plasmon_eV": 19.01, "interband_onset_eV": null, "reflectance_percent": {"450 nm": 44, "550 nm": 47, "633 nm": 52, "650 nm": 53}, "permittivity_at_633_nm": {"ε1": -2.2, "ε2": 15}, "interband_ε2": {"0.5 eV": 100, "0.75 eV": 58, "1 eV": 28, "1.25 eV": 24, "1.5 eV": 19, "2 eV": 14, "3 eV": 9.8, "5 eV": 8.4}, "plasmonic_quality_−ε1/ε2_at_633_nm": 0.15, "colour_CIELAB": {"L*": 75, "a*": 3, "b*": 5, "C*": 6}, "sunlight_absorbed_by_an_opaque_piece_percent": 43, "daylight_through_a_10_nm_film_percent": 34, "width_of_hyperbolic_range_eV": 0.0, "absorption_of_a_small_sphere_in_water_um2_per_um3": {"400 to 700 nm": 21, "700 to 1350 nm": 6.6}, "mean_interband_ε2_from_800_to_2500_nm": 41}, "structure": {"cell": {"a": 7.155, "c": 3.723}, "sites": [["Tm", "2a", 0, 0, 0], ["Ni", "8i", 0.1546, 0.588, 0], ["As", "4f", 0.2821, 0.2821, 0]], "relaxed_in": "r²SCAN", "starting_structure": "a calculated one from the Materials Project"}, "ground_state": {"method": "r²SCAN", "program": "our DFT code", "energy_above_hull_meV_per_atom": 0, "magnetic_order_without_4f_moments": "none"}, "notes_on_the_results": {"notes": ["The free electrons' plasma energy is 2.98 eV (2.6 across c and 3.7 along c). The plasmon is given for light polarised along c, where the crystal conducts best. That polarisation's ε₁ first rises through zero at 2.36 eV, but with an ε₂ of 8.8 that is too damped to count as a plasmon. The lowest zero that is sharp, or has little loss, is the plasmon at 19.01 eV.", "Up to 8 eV, the mean ε₂ of the transitions between bands has a local peak of 8.9 at 5.2 eV. For light polarised along c, the ε₂ of the transitions between bands is already over 1 at 0.3 eV, the lowest energy that is looked at, so no onset is given. A clear window, in which it stays under 1 just above the plasmon, is looked for only where the plasmon lies under 5 eV.", "At 633 nm, depending on the polarisation, it reflects 50% across c and 57% along c, a contrast of 7 points.", "Between 0.5 and 5 eV, a small sphere of it in water absorbs with its most prominent peak at 3.92 eV, where its cross-section for each volume is 43 μm² per μm³ and ε is 0.73 + 6.8i for the polarisation that absorbs most. The sphere's plasmon needs ε₁ near −3.5 and a small ε₂.", "From 2.36 eV to 3.08 eV, ε₁ is negative for one polarisation and positive for another, and that is the widest of several such stretches. But to count as hyperbolic it has to be larger in size than ε₂ in both, and no such range is 0.05 eV wide. Within that stretch it comes nearest at 2.48 eV, where ε is −1.1 + 12i across c and 1.8 + 8.9i along c."]}, "run_times": {"this_property": ["Our DFT code, r²SCAN single point with independent-particle optics (14 atoms, 300 k-points, 110 empty bands, k·p interpolation between the k-points): 27 min on 4 vCPUs (AMD EPYC)."]}}